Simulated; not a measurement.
{"material": "amorphous SiO₂/largely crystalline HfO₂ with an oxide layer of 75% Ca and 25% La", "family": "dipole layers between amorphous silica and largely crystalline hafnia", "design": {"dopant": "La", "codopant": "Ca", "share": 75}, "added_cations_1e14_per_cm2": {"Ca": 5.44, "La": 1.81}, "method": "Learned potentials made this structure. NEP89 quenched the two films, and PET-MAD relaxed them, and then, with every mass set to 25 u, melted the middle of the stack at 5000 K, held it at 3200 K for 4.5 ps, cooled it to 1400 K in 9 ps and then to 100 K, and relaxed it. r²SCAN at 500 eV (PAW, Γ point, dipole correction) then relaxed it for up to 12 steps, towards 0.12 eV/Å. Atoms tagged 0 stayed where the potentials put them, and those tagged 2 moved as one body. The undoped stacks' and crystalline oxides' values were calculated beforehand in the DFT code, with the same PAW files. A threshold shift is the vacuum step of a blank, which is the same stack with a layer of HfO₂, less this stack's.", "check_against_measurements": "This method missed its check: for six elements, differences between mean shifts were 0.32 V off, where 0.25 was allowed and predicting no change gives 0.44. That supports a large change's direction, and not its size. The other quantities are unchecked. No measured shift was compared for Ca.", "limits": "There is no silicon channel, gate metal or fixed charge, and the layer was put at the interface by hand. The potentials have no explicit long-range electrostatics. PET-MAD's energies favour large dipoles more than r²SCAN's do, so it probably exaggerates differences between layers. The slab's free faces can set its gap. The melt's height is fixed by an assumed volume for each oxide, which the added thickness mostly repeats.", "note": "This is one small glass. Its step scatters from glass to glass by 0.6 to 1.2 V, depending on the layer, so only the mean of many is a prediction. A state's shares are as the DFT code divides it among the atoms, and another division would give other shares.", "zero_of_the_shifts": "The blank only adds HfO₂ to HfO₂, which should shift nothing, yet its vacuum step lies 0.26 ± 0.05 V from that of the stack with no layer, for an unknown cause. So the zero of these shifts is unsure by about that much, and those from the blank were mostly more negative than the measured ones.", "threshold_shift_of_all_cells_V": {"mean": -0.811, "standard_error": 0.077, "cells": 128, "mean_from_the_stack_with_no_layer": -0.547}, "r2SCAN": {"vacuum_step_hafnia_less_silica_eV": -1.916, "slab_gap_eV": 3.006, "highest_filled_state_shares": {"O": 0.95, "Si": 0.04, "Hf": 0.0, "La": 0.0, "Ca": 0.02}, "lowest_empty_state_shares": {"O": 0.4, "Si": 0.0, "Hf": 0.42, "La": 0.17, "Ca": 0.0}, "threshold_shift_V": 0.745, "largest_force_left_eV_per_angstrom": 0.054, "dopants": {"Ca": {"effective_coordination_number": 5.05, "oxygen_bond_angstrom": 2.35, "share_of_its_oxygens_on_Si": 0.48, "share_of_its_oxygens_on_Hf": 0.78}, "La": {"effective_coordination_number": 3.6, "oxygen_bond_angstrom": 2.286, "share_of_its_oxygens_on_Si": 0.0, "share_of_its_oxygens_on_Hf": 1.0}}, "Si_O_Si_bridges": 39, "oxygens_on_one_Si": 18, "O_O_bonds": 0}, "structure_from_the_learned_potentials": {"cell_angstrom": [10.5, 10.5, 29.0], "elements": "O O O O O Si Si O O O O O O O Si O O Si O O O Si Si Si Si O O Si O O O Si O Si O O O O O O O Si O O O Si O Si O O Si Si O O Si O Si O O Si Si O O O Si O Si O O Si O Si Hf Hf Hf Hf Hf O O O O Hf O O Hf O Hf Hf Hf O O O O Hf O Hf O O O O O O O O O O O O O O O Hf Hf O Hf O Hf O O O Hf O Hf O O O O Hf O Hf O Hf Hf Hf O O O O O O O O O Hf La Ca O Ca O Ca O Ca Ca O O O O O O Ca La", "tags": "11101111001111100001111010001011000001101101100001000001001011000110000121212121212221212211122211122221221121121221221211112211111121221221221111111111111111111", "positions_angstrom": [[3.878, 8.894, 13.398], [1.992, 7.298, 10.492], [2.156, 4.707, 10.216], [6.349, 4.383, 5.907], [1.823, 6.704, 15.931], [4.114, 9.416, 11.898], [1.754, 5.891, 11.301], [5.125, 8.245, 11.39], [3.03, 7.819, 6.259], [0.044, 4.913, 8.637], [10.312, 0.362, 10.11], [2.461, 1.44, 11.889], [1.538, 1.066, 14.311], [6.477, 6.611, 9.686], [4.009, 1.773, 11.658], [4.617, 9.996, 6.428], [5.6, 1.878, 5.913], [1.66, 4.864, 8.694], [2.139, 3.711, 7.661], [0.239, 5.693, 11.831], [9.82, 6.263, 16.843], [7.914, 2.805, 10.98], [2.423, 8.608, 9.587], [7.954, 4.515, 6.171], [6.59, 7.867, 10.773], [3.749, 8.804, 8.608], [10.024, 2.492, 7.593], [2.183, 3.877, 6.04], [6.552, 2.902, 10.128], [4.959, 3.397, 7.986], [4.466, 2.941, 12.712], [1.386, 1.919, 12.958], [3.728, 3.622, 5.611], [8.817, 10.15, 6.307], [9.662, 0.844, 5.576], [1.021, 2.878, 5.445], [1.15, 9.013, 8.606], [9.139, 3.198, 10.009], [6.875, 8.933, 9.535], [2.187, 6.271, 8.098], [2.876, 3.406, 15.45], [7.673, 3.054, 18.772], [5.723, 0.973, 8.386], [9.588, 8.411, 10.037], [2.88, 9.564, 10.854], [6.803, 7.678, 8.458], [1.872, 5.429, 5.632], [10.202, 9.527, 9.09], [5.679, 7.827, 7.289], [4.861, 0.405, 11.971], [5.149, 3.364, 6.359], [10.038, 2.383, 5.965], [9.385, 9.998, 7.808], [8.171, 4.303, 7.787], [5.798, 0.552, 6.804], [4.12, 2.183, 10.118], [9.48, 3.697, 8.535], [8.848, 3.365, 5.425], [10.436, 1.969, 12.203], [4.233, 8.568, 7.094], [0.179, 6.737, 15.547], [8.111, 1.24, 11.461], [7.244, 10.468, 6.424], [8.555, 5.945, 5.655], [9.135, 7.288, 6.374], [2.81, 5.814, 12.534], [5.383, 2.363, 9.143], [8.223, 7.359, 7.733], [0.26, 7.228, 6.552], [1.817, 6.752, 6.587], [8.934, 8.699, 5.572], [9.648, 0.617, 11.562], [0.932, 1.378, 23.139], [3.078, 1.404, 15.821], [3.526, 3.128, 22.054], [2.72, 6.597, 17.853], [8.775, 6.628, 22.031], [2.002, 10.19, 16.355], [2.41, 4.876, 21.758], [3.84, 8.428, 17.787], [7.655, 4.879, 21.746], [4.713, 1.397, 19.432], [4.897, 3.132, 23.527], [7.339, 10.122, 23.564], [6.191, 1.376, 23.15], [0.919, 10.334, 19.579], [3.527, 6.63, 22.051], [7.74, 10.269, 17.496], [8.773, 10.128, 22.03], [2.084, 3.125, 23.575], [8.453, 8.435, 17.895], [1.284, 8.059, 18.444], [3.555, 3.041, 19.947], [6.192, 4.878, 23.147], [10.141, 3.127, 23.506], [0.936, 4.875, 23.141], [10.399, 5.493, 14.522], [6.24, 3.228, 15.606], [6.033, 10.191, 18.722], [4.936, 1.384, 21.569], [4.937, 8.378, 21.567], [7.34, 6.628, 23.562], [2.082, 6.628, 23.568], [9.149, 6.743, 19.765], [7.656, 8.377, 21.743], [10.184, 1.381, 21.549], [4.651, 0.841, 14.986], [3.721, 10.098, 19.936], [10.184, 8.382, 21.551], [7.429, 4.478, 18.023], [6.994, 6.521, 16.132], [6.193, 8.375, 23.146], [8.087, 6.483, 17.903], [7.34, 3.129, 23.564], [0.936, 8.379, 23.138], [0.649, 2.441, 18.1], [3.525, 10.131, 22.05], [4.896, 10.131, 23.522], [10.485, 8.167, 14.821], [2.081, 10.128, 23.571], [3.417, 4.338, 13.721], [1.472, 5.128, 18.131], [5.087, 8.374, 19.404], [4.308, 5.378, 17.408], [10.142, 6.629, 23.505], [4.896, 6.629, 23.527], [6.222, 2.743, 19.394], [5.742, 5.026, 16.097], [4.825, 5.602, 14.428], [2.364, 9.852, 18.278], [8.055, 3.698, 12.33], [10.004, 8.546, 19.346], [8.773, 3.128, 22.031], [9.987, 1.172, 19.075], [2.408, 1.38, 21.756], [10.184, 4.876, 21.553], [8.786, 10.131, 19.915], [2.411, 8.381, 21.757], [4.934, 4.882, 21.568], [9.811, 10.452, 17.482], [10.14, 10.134, 23.504], [7.655, 1.377, 21.752], [7.63, 10.468, 15.568], [9.919, 4.051, 13.195], [1.162, 3.9, 19.782], [2.252, 8.647, 14.779], [9.656, 2.872, 14.705], [10.012, 10.479, 15.091], [7.421, 7.599, 12.118], [0.527, 3.872, 16.284], [8.934, 3.064, 19.842], [5.779, 7.54, 13.7], [5.245, 4.923, 19.423], [3.663, 6.722, 19.829], [9.764, 10.032, 12.723], [8.134, 1.774, 17.905], [6.361, 6.956, 19.014], [3.542, 1.175, 17.817], [1.509, 3.531, 13.192], [9.682, 7.816, 12.085], [6.625, 1.636, 14.203]]}, "structure_after_r2SCAN": {"cell_angstrom": [10.5, 10.5, 29.0], "elements": "O O O O O Si Si O O O O O O O Si O O Si O O O Si Si Si Si O O Si O O O Si O Si O O O O O O O Si O O O Si O Si O O Si Si O O Si O Si O O Si Si O O O Si O Si O O Si O Si Hf Hf Hf Hf Hf O O O O Hf O O Hf O Hf Hf Hf O O O O Hf O Hf O O O O O O O O O O O O O O O Hf Hf O Hf O Hf O O O Hf O Hf O O O O Hf O Hf O Hf Hf Hf O O O O O O O O O Hf La Ca O Ca O Ca O Ca Ca O O O O O O Ca La", "tags": "11101111001111100001111010001011000001101101100001000001001011000110000121212121212221212211122211122221221121121221221211112211111121221221221111111111111111111", "positions_angstrom": [[3.852, 8.947, 13.393], [1.949, 7.318, 10.462], [2.131, 4.728, 10.228], [6.349, 4.383, 5.907], [1.626, 6.947, 15.786], [4.081, 9.445, 11.888], [1.66, 5.93, 11.262], [5.092, 8.297, 11.363], [3.03, 7.819, 6.259], [0.044, 4.913, 8.637], [10.286, 0.393, 10.062], [2.336, 1.471, 11.753], [1.423, 1.126, 14.152], [6.442, 6.616, 9.682], [3.889, 1.796, 11.571], [4.617, 9.996, 6.428], [5.6, 1.878, 5.913], [1.66, 4.864, 8.694], [2.139, 3.711, 7.661], [0.128, 5.718, 11.74], [9.609, 6.492, 16.696], [7.839, 2.819, 10.938], [2.416, 8.617, 9.575], [7.954, 4.515, 6.171], [6.546, 7.871, 10.767], [3.749, 8.804, 8.608], [10.024, 2.492, 7.593], [2.183, 3.877, 6.04], [6.456, 2.935, 10.142], [4.959, 3.397, 7.986], [4.329, 2.988, 12.607], [1.27, 1.99, 12.808], [3.728, 3.622, 5.611], [8.817, 10.15, 6.307], [9.662, 0.844, 5.576], [1.021, 2.878, 5.445], [1.15, 9.013, 8.606], [9.086, 3.219, 10.002], [6.878, 8.932, 9.536], [2.187, 6.271, 8.098], [2.691, 3.548, 15.342], [7.434, 3.278, 18.58], [5.723, 0.973, 8.386], [9.586, 8.436, 10.058], [2.84, 9.575, 10.852], [6.803, 7.678, 8.458], [1.872, 5.429, 5.632], [10.202, 9.527, 9.09], [5.679, 7.827, 7.289], [4.776, 0.464, 11.947], [5.149, 3.364, 6.359], [10.038, 2.383, 5.965], [9.385, 9.998, 7.808], [8.171, 4.303, 7.787], [5.798, 0.552, 6.804], [4.036, 2.159, 10.031], [9.48, 3.697, 8.535], [8.848, 3.365, 5.425], [10.309, 2.025, 12.1], [4.233, 8.568, 7.094], [-0.008, 6.905, 15.395], [8.014, 1.241, 11.365], [7.244, 10.468, 6.424], [8.555, 5.945, 5.655], [9.135, 7.288, 6.374], [2.639, 5.922, 12.553], [5.342, 2.352, 9.127], [8.223, 7.359, 7.733], [0.26, 7.228, 6.552], [1.817, 6.752, 6.587], [8.934, 8.699, 5.572], [9.556, 0.648, 11.477], [0.69, 1.627, 22.974], [2.857, 1.546, 15.699], [3.284, 3.377, 21.889], [2.53, 6.826, 17.675], [8.533, 6.877, 21.866], [1.74, 10.352, 16.237], [2.168, 5.126, 21.594], [3.62, 8.661, 17.639], [7.413, 5.128, 21.581], [4.469, 1.628, 19.274], [4.655, 3.381, 23.363], [7.097, 10.371, 23.399], [5.949, 1.626, 22.985], [0.666, 10.548, 19.444], [3.285, 6.879, 21.886], [7.499, 10.493, 17.353], [8.531, 10.377, 21.865], [1.842, 3.375, 23.41], [8.21, 8.664, 17.717], [1.057, 8.262, 18.318], [3.321, 3.283, 19.786], [5.95, 5.127, 22.983], [9.9, 3.377, 23.341], [0.694, 5.124, 22.976], [10.238, 5.612, 14.417], [6.068, 3.337, 15.501], [5.791, 10.424, 18.562], [4.694, 1.633, 21.404], [4.695, 8.627, 21.402], [7.098, 6.877, 23.397], [1.84, 6.877, 23.403], [8.904, 6.986, 19.594], [7.414, 8.626, 21.578], [9.942, 1.63, 21.384], [4.436, 0.977, 14.897], [3.485, 10.331, 19.789], [9.942, 8.631, 21.386], [7.181, 4.707, 17.835], [6.779, 6.719, 15.937], [5.951, 8.624, 22.981], [7.866, 6.726, 17.731], [7.098, 3.378, 23.399], [0.694, 8.628, 22.974], [0.447, 2.645, 17.987], [3.283, 10.38, 21.886], [4.654, 10.38, 23.358], [10.271, 8.298, 14.616], [1.839, 10.378, 23.407], [3.313, 4.415, 13.614], [1.29, 5.348, 17.957], [4.857, 8.612, 19.248], [4.112, 5.598, 17.233], [9.901, 6.878, 23.34], [4.654, 6.879, 23.362], [5.979, 2.967, 19.194], [5.596, 5.142, 16.002], [4.747, 5.647, 14.291], [2.12, 10.055, 18.152], [7.946, 3.687, 12.304], [9.774, 8.791, 19.171], [8.531, 3.378, 21.866], [9.745, 1.406, 18.937], [2.166, 1.629, 21.591], [9.942, 5.125, 21.388], [8.529, 10.366, 19.754], [2.169, 8.631, 21.593], [4.692, 5.132, 21.403], [9.581, 10.651, 17.369], [9.898, 10.383, 23.34], [7.413, 1.626, 21.588], [7.434, 10.625, 15.416], [9.824, 4.124, 13.095], [0.932, 4.159, 19.624], [2.038, 8.887, 14.563], [9.632, 2.946, 14.615], [9.836, 10.67, 14.985], [7.364, 7.609, 12.12], [0.403, 4.049, 16.166], [8.676, 3.313, 19.667], [5.791, 7.629, 13.786], [5.01, 5.161, 19.268], [3.44, 6.96, 19.671], [9.667, 10.096, 12.66], [7.917, 1.997, 17.73], [6.126, 7.201, 18.826], [3.284, 1.374, 17.686], [1.413, 3.594, 13.037], [9.599, 7.854, 12.112], [6.414, 1.752, 14.054]]}, "run_times": ["melt and quench of 2 cells with the learned potential PET-MAD, 64 runs (161 atoms): 1,942 to 5,912 s each on 4 vCPUs (AMD EPYC, Intel Xeon).", "r²SCAN relaxation, 128 runs (161 atoms): 113 to 760 s each on 16 vCPUs (AMD EPYC, Intel Xeon).", "HSE06 single point, 4 runs (161 atoms): 579 to 783 s each on 16 vCPUs (AMD EPYC, Intel Xeon)."]}